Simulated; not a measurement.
{"material": "amorphous Ge₃₇Ga₆Te₅₇", "nominal_atomic_percent": {"Ga": 6.0, "Ge": 37.0, "Te": 57.0}, "how_its_cells_were_made": "A learned potential (a NEP) cooled 6 melts of about 100 atoms (starting temperature 1200 K) at 0.7 to 2.1 K/ps, under 0.3 GPa, and another, PET-MAD, annealed them. VASP, in r²SCAN+rVV10 without spin, then relaxed each glass's atoms and volume at 0 K. The melts were cooled under a load, which was chosen to bring six trial glasses near their measured densities. So fast a quench leaves more disorder than a real glass has, and the composition may really crystallise or unmix.", "remarks": ["Some of these results are doubtful; see the notes after them."], "cell": "Number 4 of 5. One cell's values scatter about the glass's.", "atoms_in_the_cell": {"Ga": 6, "Ge": 37, "Te": 57}, "structure": {"method": "A learned potential's quench, last relaxed in r²SCAN+rVV10 by our DFT code.", "cubic_cell_side_angstrom": 14.607, "positions_angstrom": {"Ga": [[14.14, 12.57, 4.92], [9.46, 14.26, 9.69], [7.47, 13.78, 3.1], [10.29, 8.17, 8.21], [13.88, 4.63, 2.45], [14.2, 2.86, 13.71]], "Ge": [[2.98, 8.06, 9.39], [0.76, 1.73, 10.36], [11.71, 2.89, 4.35], [11.07, 11.38, 8.05], [3.76, 11.33, 6.12], [8.24, 4.25, 8.44], [2.85, 5.38, 3.9], [9.1, 6.16, 11.61], [0.36, 4.21, 6.1], [8.02, 10.03, 5.07], [13.96, 10.15, 10.69], [5.21, 10.78, 2.34], [5.27, 4.86, 10.26], [6.29, 5.91, 2.94], [12.98, 10.46, 0.19], [5.94, 11.19, 13.04], [7.47, 0.72, 6.07], [8.42, 1.97, 0.28], [8.46, 14.21, 13.93], [3.35, 3.69, 8.74], [5.0, 0.47, 10.94], [0.07, 14.05, 0.91], [7.09, 8.0, 11.11], [2.88, 3.67, 0.6], [6.02, 3.83, 5.78], [2.17, 10.85, 13.91], [10.5, 3.65, 0.26], [13.93, 6.28, 10.2], [6.29, 4.66, 13.61], [6.62, 11.39, 8.9], [1.54, 13.64, 7.76], [10.14, 11.0, 12.27], [12.37, 1.94, 7.91], [9.07, 10.84, 1.35], [1.34, 10.43, 2.84], [2.92, 11.9, 10.5], [11.74, 10.44, 4.02]], "Te": [[11.49, 12.64, 10.43], [7.65, 13.59, 11.52], [0.41, 13.77, 10.67], [4.52, 9.51, 0.08], [7.8, 5.98, 0.65], [3.06, 2.62, 11.23], [9.35, 12.17, 4.1], [2.81, 2.75, 3.28], [3.89, 6.37, 1.73], [4.53, 6.21, 12.5], [6.46, 6.64, 8.72], [8.4, 13.21, 7.55], [6.53, 13.13, 0.76], [3.9, 13.32, 12.71], [11.21, 9.05, 1.77], [14.35, 9.92, 4.89], [9.76, 8.15, 5.64], [4.21, 13.46, 8.68], [5.67, 2.25, 14.47], [7.19, 8.95, 2.8], [8.98, 1.31, 2.75], [1.07, 8.1, 11.44], [1.24, 1.77, 7.78], [13.57, 3.5, 11.19], [12.96, 13.28, 7.21], [8.29, 9.43, 13.52], [5.56, 13.86, 4.83], [12.11, 1.61, 14.56], [0.47, 5.12, 0.18], [12.31, 4.41, 6.54], [10.15, 2.12, 9.53], [7.64, 3.82, 11.5], [2.35, 12.53, 1.51], [10.45, 5.78, 9.31], [12.79, 9.17, 8.31], [11.25, 5.4, 13.07], [5.81, 2.16, 7.8], [3.47, 9.43, 4.01], [6.02, 9.75, 6.8], [10.63, 12.79, 14.37], [11.29, 0.52, 5.85], [14.2, 2.25, 3.45], [0.62, 8.97, 0.77], [4.34, 5.86, 6.06], [1.85, 13.7, 5.05], [0.42, 6.34, 4.19], [1.19, 5.72, 8.35], [5.73, 2.98, 3.28], [11.25, 5.04, 2.5], [12.13, 9.15, 12.5], [12.65, 12.79, 2.82], [14.08, 12.68, 13.25], [1.67, 1.25, 14.1], [8.54, 4.45, 5.76], [8.81, 9.73, 9.75], [4.85, 9.85, 10.81], [1.98, 10.13, 7.96]]}}, "density": {"method": "The volume that VASP's r²SCAN+rVV10 gave after the learned potential's quench.", "known_error": "It was about 4% under the measured density in 32 chalcogenide glasses and films.", "g_per_cm3": 5.53}, "thermal_conductivity": {"method": "Calculated by the harmonic theory of Allen and Feldman, in r²SCAN+rVV10 without spin, by our plane-wave PAW DFT code. That relaxed the cell's atoms again at its volume, to 0.003 eV/Å, and found its force constants by perturbation theory, at 420 eV and Γ. They were interpolated to 4×4×4 wavevectors. The long-ranged forces of the Born charges are left out in this cell, where the filled and empty levels at that k-point, which may be a defect's, lie within 0.5 eV, and the levels there are smeared by 0.05 eV. A mode's diffusivity sums its couplings to the others by the heat flux, and we gave that sum's delta function a Gaussian's standard deviation of 0.31 meV, which is four spacings of the lower half of the modes. The modes have Bose–Einstein statistics, and the structure is frozen at every temperature. Anharmonicity, the long free paths of sound waves, any electrons' heat and a film's interfaces are left out.", "known_error": "It usually reads low, and it failed its check on changes. For about 35 chalcogenide glasses and films at room temperature, it gave a median of about 0.75 of the measured value, and 0.6 to 1.15 for eight in ten. Most bulk selenides read about 0.7, as did Ge₂Sb₂Te₅, the best-measured film, while one laboratory's films and two Te-rich glasses mostly read high. It followed the changes among bulk Ge–Ga–Se glasses, but among like tellurides it did worse than assuming none. Other temperatures are unchecked, and many such glasses soften or crystallise below 600 K.", "at_300_k_w_per_m_k": 0.178, "along_x_y_and_z_at_300_k_w_per_m_k": [0.188, 0.153, 0.193], "by_temperature_w_per_m_k": {"100 K": 0.166, "150 K": 0.173, "200 K": 0.176, "250 K": 0.177, "300 K": 0.178, "400 K": 0.179, "500 K": 0.179, "600 K": 0.179}}, "notes_on_the_results": {"remarks": ["1 of the 6 melts showed Bragg peaks at first, and ended amorphous only when cooled again, faster.", "1 of the 6 melts ended with crystallites or stacked layers, and is left out."]}, "run_times": ["r²SCAN+rVV10 relaxation, perturbation theory and Allen–Feldman sums in our DFT code (100 atoms): 4,137 s on 16 vCPUs (AMD EPYC)."]}